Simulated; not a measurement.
{"material": "HfRu on Si(111)", "family": "metallic compounds on silicon and germanium", "design": {"semiconductor": "Si", "face": "(111)", "contact": "HfRu"}, "name": "HfRu on Si(111)", "semiconductor": "Si", "semiconductor_face": "(111)", "contact": "HfRu", "contact_structure": "relaxed from COD 1538250", "contact_space_group": "Pm-3m", "spin": "none, so any magnetic order is left out", "terminating_element": null, "segregated_element": null, "method": "Periodic cells of alternating semiconductor and contact, each with two interfaces and its own orientation of the contact, which takes the strain. The learned potential PET-MAD chose each cell's endings and arrangement. Our DFT code then relaxed all but the semiconductor's middle in r²SCAN (PAW, 480 eV). A barrier joins r²SCAN's Fermi level to the bulk's HSE06 band edges through the electrostatic potential in that middle, with spin–orbit coupling in the valence edge. It and the interface energy are means of the cell's two interfaces. The interface energy is against the bulk semiconductor and the strained contact, whose strain energy is the learned potential's, at the chemical potentials given, which are in the middle of any range that is left free, and against the pure element for any added atoms. That with no reservoir has each cell at the potentials that favour it least, of those that the two crystals allow. A relaxation has settled once its forces are under 0.12 eV/Å and the next step promises under 0.03 eV, or once they are under 0.35 eV/Å and two steps have gained under 0.03 eV.", "check_against_measurements": {"summary": "This method failed its comparison with measurements on such contacts. Against published barriers of 12 compound contacts on Si and Ge, half of them sputtered nitrides and most with one reading, it was 0.30 eV off (root mean square). The difference between two contacts was 0.36 eV off, which is worse than the 0.26 eV of predicting none, and had the right sign in only 7 of 18 pairs that differ by 0.2 eV or more. Three of the nitrides, including the worst miss, had an amorphous layer at the interface, which the calculation lacks, but it fails without them too. SiGe and interface energies are unchecked. So these values are this method's, and aren't known to be a real contact's.", "properties": {}}, "notes": ["every interface is clean and at 0 K; the search lets the outer 3 to 4 Å of each crystal mix, which for a reactive metal can take up most or all of the contact, as that may be only 11 Å thick", "the search is short and can miss the lowest arrangement, and the barriers have no image lowering or band bending", "the k-mesh is shifted to leave out the zone's centre, so states at a band's very edge aren't sampled; a negative barrier means that the Fermi level lies in the band, and its size is rough", "VASP supplied the band edges' small steps from the k-mesh to the true extrema, and the spin–orbit shift"], "caution": "Some of these results are doubtful; see the notes after them.", "electron_barrier_eV": 0.57, "hole_barrier_eV": 0.54, "hse06_band_gap_eV": 1.12, "interface_energy_J_per_m2": 0.88, "interface_energy_with_no_reservoir_J_per_m2": 1.26, "values_are": "means over the cells", "cells_without_a_result": 0, "barrier_standard_error_eV": 0.09, "barrier_standard_error_is": "from the difference between a cell's two interfaces", "chemical_potentials_against_the_elements_eV": {"Si": 0.0, "Hf": -0.86, "Ru": -0.86}, "cells": [{"contact_face": "(100)", "contact_strains_percent": [3.1, -0.8], "area_angstrom2": 64.1, "formula": "Hf26Ru30Si80", "electron_barrier_eV": 0.33, "hole_barrier_eV": 0.79, "interface_energy_J_per_m2": 0.9, "k_mesh": [4, 4, 1], "largest_force_eV_per_angstrom": 0.088, "relaxation_settled": true, "thickest_mixed_layer_angstrom": 0.4, "contact_atoms": 56, "contact_atoms_over_3.6_angstrom_from_the_semiconductors": 32, "structure_from_the_learned_potential": {"lattice_angstrom": [[0.0, 6.662, 0.0], [-9.616, -3.331, 0.0], [-4.522, -2.342, 39.711]], "species": ["Ru", "Ru", "Ru", "Ru", "Ru", "Ru", "Hf", "Hf", "Hf", "Hf", "Hf", "Hf", "Ru", "Ru", "Ru", "Ru", "Ru", "Ru", "Si", "Si", "Si", "Si", "Si", "Hf", "Si", "Si", "Si", "Si", "Si", "Si", "Si", "Si", "Si", "Si", "Si", "Si", "Si", "Si", "Si", "Si", "Si", "Si", "Si", "Si", "Si", "Si", "Si", "Si", "Si", "Si", "Si", "Si", "Si", "Si", "Si", "Si", "Si", "Si", "Si", "Si", "Si", "Si", "Si", "Si", "Si", "Si", "Si", "Si", "Si", "Si", "Si", "Si", "Si", "Si", "Si", "Si", "Si", "Si", "Si", "Si", "Si", "Si", "Si", "Si", "Si", "Si", "Si", "Si", "Si", "Si", "Si", "Si", "Si", "Si", "Hf", "Si", "Si", "Si", "Si", "Si", "Ru", "Ru", "Ru", "Ru", "Ru", "Ru", "Hf", "Hf", "Hf", "Hf", "Hf", "Hf", "Ru", "Ru", "Ru", "Ru", "Ru", "Ru", "Hf", "Hf", "Hf", "Hf", "Hf", "Hf", "Ru", "Ru", "Ru", "Ru", "Ru", "Ru", "Hf", "Hf", "Hf", "Hf", "Hf", "Hf"], "cartesian_positions_angstrom": [[-6.725, 1.737, -15.052], [-0.307, 5.069, -15.06], [-3.523, 5.069, -15.059], [-6.722, -1.594, -15.053], [-3.525, 1.732, -15.052], [-0.306, 1.732, -15.054], [-1.917, 3.392, -13.506], [-1.918, 0.06, -13.471], [-8.293, 0.075, -13.454], [-5.158, 3.406, -13.452], [-5.132, 0.075, -13.419], [-8.319, 3.407, -13.422], [-3.507, 4.972, -11.843], [-0.329, 4.975, -11.845], [-0.31, 1.815, -11.815], [-3.524, 1.815, -11.813], [-6.694, -1.564, -11.754], [-6.752, 1.765, -11.756], [-1.916, 3.418, -10.61], [-8.302, 0.076, -10.615], [-5.147, 3.403, -10.613], [-4.803, 0.018, -10.598], [-8.644, 3.35, -10.601], [-1.918, 0.137, -10.24], [-5.693, 3.361, -8.29], [-7.758, 0.031, -8.29], [-3.971, -0.02, -8.269], [-9.479, 3.312, -8.271], [-1.916, 3.379, -8.245], [-1.918, 1.136, -7.52], [-5.826, 1.159, -7.471], [-7.625, -2.171, -7.471], [-3.835, 4.453, -7.425], [0.0, 4.454, -7.425], [-7.693, -2.221, -5.104], [-3.846, 4.442, -5.104], [-5.77, 1.11, -5.104], [0.0, 4.442, -5.104], [-1.923, 1.11, -5.104], [-5.77, -1.11, -4.318], [-1.923, 5.552, -4.318], [-3.846, 2.221, -4.318], [-7.693, 2.221, -4.318], [0.0, 2.221, -4.318], [-5.77, -1.11, -1.963], [-1.923, 5.552, -1.963], [-3.846, 2.221, -1.963], [-7.693, 2.221, -1.963], [0.0, 2.221, -1.963], [-3.846, 0.0, -1.178], [0.0, 6.662, -1.178], [-1.923, 3.331, -1.178], [-5.77, 3.331, -1.178], [-7.693, 0.0, -1.178], [-3.846, 0.0, 1.178], [0.0, 6.662, 1.178], [-1.923, 3.331, 1.178], [-5.77, 3.331, 1.178], [-7.693, 0.0, 1.178], [-1.923, 1.11, 1.963], [-7.693, -2.221, 1.963], [0.0, 4.442, 1.963], [-3.846, 4.442, 1.963], [-5.77, 1.11, 1.963], [-1.923, 1.11, 4.318], [-7.693, -2.221, 4.318], [0.0, 4.442, 4.318], [-3.846, 4.442, 4.318], [-5.77, 1.11, 4.318], [0.0, 2.221, 5.104], [-5.77, -1.11, 5.104], [-7.693, 2.221, 5.104], [-1.923, 5.552, 5.104], [-3.846, 2.221, 5.104], [-9.621, -1.103, 7.449], [-3.855, 2.207, 7.452], [-5.774, -1.125, 7.453], [-1.93, 5.561, 7.477], [-7.701, 2.231, 7.477], [-1.932, 3.326, 8.209], [-7.697, -0.003, 8.21], [-5.76, 3.32, 8.259], [-3.871, -0.009, 8.259], [-9.624, -3.303, 8.293], [-1.931, 3.316, 10.54], [-7.708, -0.014, 10.54], [-5.714, 3.279, 10.62], [-3.927, -0.053, 10.621], [-0.016, 6.639, 10.691], [-0.013, 4.381, 11.375], [-2.075, 1.138, 11.407], [-7.571, -2.195, 11.405], [-3.781, 4.406, 11.427], [-5.86, 1.077, 11.428], [-0.015, 1.0, 13.387], [-2.9, 1.11, 13.735], [-6.744, -2.223, 13.735], [-0.018, 4.367, 13.743], [-3.241, 4.381, 13.75], [-6.405, 1.052, 13.751], [-4.797, 2.693, 14.895], [-4.846, -0.638, 14.896], [-1.621, 5.973, 14.955], [-8.027, 2.641, 14.955], [-8.042, -0.517, 14.986], [-1.608, 2.817, 14.988], [-3.232, 1.049, 16.56], [-6.419, 4.381, 16.558], [-3.257, 4.382, 16.593], [-6.394, 1.051, 16.592], [-0.018, 1.061, 16.612], [-0.017, 4.394, 16.645], [-1.629, 6.055, 18.196], [-8.026, 2.724, 18.193], [-1.628, 2.719, 18.201], [-8.028, -0.613, 18.198], [-4.826, 2.72, 18.193], [-4.828, -0.611, 18.193], [-3.226, 1.054, 19.809], [-6.432, 1.054, 19.814], [-0.021, 4.386, 19.832], [-3.226, 4.386, 19.821], [-6.432, 4.385, 19.807], [-0.021, 1.055, 19.822], [-1.626, 6.053, 21.428], [-4.83, -0.611, 21.423], [-8.037, -0.611, 21.426], [-1.627, 2.722, 21.429], [-4.83, 2.721, 21.421], [-8.036, 2.722, 21.424], [-3.23, 1.057, 23.029], [-6.435, 1.055, 23.017], [-0.024, 4.388, 23.035], [-3.23, 4.388, 23.041], [-6.435, 4.386, 23.028], [-0.023, 1.057, 23.043]]}, "structure_relaxed_in_r2scan": {"lattice_angstrom": [[0.0, 6.662, 0.0], [-9.616, -3.331, 0.0], [-4.511, -2.334, 39.703]], "species": ["Ru", "Ru", "Ru", "Ru", "Ru", "Ru", "Hf", "Hf", "Hf", "Hf", "Hf", "Hf", "Ru", "Ru", "Ru", "Ru", "Ru", "Ru", "Si", "Si", "Si", "Si", "Si", "Hf", "Si", "Si", "Si", "Si", "Si", "Si", "Si", "Si", "Si", "Si", "Si", "Si", "Si", "Si", "Si", "Si", "Si", "Si", "Si", "Si", "Si", "Si", "Si", "Si", "Si", "Si", "Si", "Si", "Si", "Si", "Si", "Si", "Si", "Si", "Si", "Si", "Si", "Si", "Si", "Si", "Si", "Si", "Si", "Si", "Si", "Si", "Si", "Si", "Si", "Si", "Si", "Si", "Si", "Si", "Si", "Si", "Si", "Si", "Si", "Si", "Si", "Si", "Si", "Si", "Si", "Si", "Si", "Si", "Si", "Si", "Hf", "Si", "Si", "Si", "Si", "Si", "Ru", "Ru", "Ru", "Ru", "Ru", "Ru", "Hf", "Hf", "Hf", "Hf", "Hf", "Hf", "Ru", "Ru", "Ru", "Ru", "Ru", "Ru", "Hf", "Hf", "Hf", "Hf", "Hf", "Hf", "Ru", "Ru", "Ru", "Ru", "Ru", "Ru", "Hf", "Hf", "Hf", "Hf", "Hf", "Hf"], "cartesian_positions_angstrom": [[-6.724, 1.724, -15.061], [-0.308, 5.056, -15.072], [-3.528, 5.058, -15.069], [-6.728, -1.607, -15.061], [-3.528, 1.726, -15.066], [-0.306, 1.725, -15.069], [-1.918, 3.378, -13.508], [-1.917, 0.047, -13.506], [-8.301, 0.063, -13.473], [-5.15, 3.392, -13.47], [-5.134, 0.063, -13.433], [-8.318, 3.396, -13.433], [-3.522, 4.965, -11.849], [-0.314, 4.968, -11.85], [-0.296, 1.785, -11.815], [-3.54, 1.778, -11.814], [-6.694, -1.56, -11.725], [-6.762, 1.776, -11.725], [-1.918, 3.432, -10.588], [-8.336, 0.07, -10.601], [-5.117, 3.406, -10.6], [-4.86, -0.018, -10.561], [-8.592, 3.313, -10.565], [-1.92, 0.177, -10.226], [-5.688, 3.37, -8.313], [-7.765, 0.04, -8.315], [-3.982, -0.01, -8.288], [-9.471, 3.323, -8.289], [-1.918, 3.382, -8.26], [-1.916, 1.142, -7.507], [-5.831, 1.168, -7.476], [-7.619, -2.162, -7.476], [-3.833, 4.454, -7.426], [-0.003, 4.455, -7.428], [-7.693, -2.221, -5.104], [-3.846, 4.442, -5.104], [-5.77, 1.11, -5.104], [0.0, 4.442, -5.104], [-1.923, 1.11, -5.104], [-5.77, -1.11, -4.318], [-1.923, 5.552, -4.318], [-3.846, 2.221, -4.318], [-7.693, 2.221, -4.318], [0.0, 2.221, -4.318], [-5.77, -1.11, -1.963], [-1.923, 5.552, -1.963], [-3.846, 2.221, -1.963], [-7.693, 2.221, -1.963], [0.0, 2.221, -1.963], [-3.846, 0.0, -1.178], [0.0, 6.662, -1.178], [-1.923, 3.331, -1.178], [-5.77, 3.331, -1.178], [-7.693, 0.0, -1.178], [-3.846, 0.0, 1.178], [0.0, 6.662, 1.178], [-1.923, 3.331, 1.178], [-5.77, 3.331, 1.178], [-7.693, 0.0, 1.178], [-1.923, 1.11, 1.963], [-7.693, -2.221, 1.963], [0.0, 4.442, 1.963], [-3.846, 4.442, 1.963], [-5.77, 1.11, 1.963], [-1.923, 1.11, 4.318], [-7.693, -2.221, 4.318], [0.0, 4.442, 4.318], [-3.846, 4.442, 4.318], [-5.77, 1.11, 4.318], [0.0, 2.221, 5.104], [-5.77, -1.11, 5.104], [-7.693, 2.221, 5.104], [-1.923, 5.552, 5.104], [-3.846, 2.221, 5.104], [-9.622, -1.107, 7.444], [-3.853, 2.205, 7.453], [-5.775, -1.126, 7.452], [-1.936, 5.56, 7.479], [-7.694, 2.23, 7.479], [-1.927, 3.319, 8.206], [-7.701, -0.011, 8.205], [-5.753, 3.319, 8.264], [-3.875, -0.012, 8.264], [-9.623, -3.307, 8.282], [-1.923, 3.313, 10.539], [-7.714, -0.018, 10.537], [-5.707, 3.27, 10.632], [-3.932, -0.061, 10.632], [-0.014, 6.632, 10.669], [-0.01, 4.383, 11.387], [-2.079, 1.125, 11.431], [-7.559, -2.206, 11.429], [-3.769, 4.395, 11.454], [-5.869, 1.064, 11.453], [-0.011, 0.959, 13.371], [-2.956, 1.14, 13.705], [-6.688, -2.191, 13.702], [-0.013, 4.348, 13.722], [-3.207, 4.379, 13.742], [-6.436, 1.043, 13.74], [-4.787, 2.672, 14.864], [-4.853, -0.655, 14.864], [-1.635, 5.998, 14.952], [-8.008, 2.671, 14.951], [-8.027, -0.514, 14.991], [-1.617, 2.815, 14.992], [-3.231, 1.055, 16.572], [-6.416, 4.388, 16.572], [-3.248, 4.389, 16.612], [-6.399, 1.06, 16.61], [-0.016, 1.073, 16.648], [-0.015, 4.406, 16.646], [-1.628, 6.058, 18.208], [-8.022, 2.726, 18.205], [-1.627, 2.727, 18.211], [-8.022, -0.606, 18.209], [-4.826, 2.728, 18.2], [-4.823, -0.604, 18.201], [-3.222, 1.059, 19.809], [-6.429, 1.058, 19.817], [-0.018, 4.39, 19.834], [-3.222, 4.39, 19.827], [-6.429, 4.39, 19.808], [-0.018, 1.06, 19.831], [-1.621, 6.057, 21.426], [-4.826, -0.609, 21.417], [-8.032, -0.609, 21.422], [-1.622, 2.725, 21.427], [-4.825, 2.723, 21.416], [-8.032, 2.726, 21.421], [-3.225, 1.059, 23.016], [-6.429, 1.058, 23.008], [-0.017, 4.39, 23.026], [-3.225, 4.39, 23.033], [-6.429, 4.388, 23.013], [-0.018, 1.059, 23.035]]}}, {"contact_face": "(110)", "contact_strains_percent": [3.1, -1.8], "area_angstrom2": 89.7, "formula": "Hf36Ru37Si110", "electron_barrier_eV": 0.58, "hole_barrier_eV": 0.54, "interface_energy_J_per_m2": 0.92, "rough_electron_barriers_at_the_semiconductors_upper_and_lower_faces_from_the_field_in_its_middle_eV": [0.68, 0.47], "k_mesh": [4, 2, 1], "largest_force_eV_per_angstrom": 0.089, "relaxation_settled": true, "thickest_mixed_layer_angstrom": 0.7, "contact_atoms": 73, "contact_atoms_over_3.6_angstrom_from_the_semiconductors": 44, "structure_from_the_learned_potential": {"lattice_angstrom": [[0.0, 6.662, 0.0], [-13.463, -3.331, 0.0], [2.659, 1.565, 38.058]], "species": ["Hf", "Hf", "Hf", "Hf", "Hf", "Ru", "Ru", "Ru", "Hf", "Ru", "Ru", "Ru", "Si", "Ru", "Ru", "Ru", "Ru", "Ru", "Hf", "Hf", "Hf", "Hf", "Hf", "Hf", "Si", "Si", "Si", "Si", "Si", "Si", "Si", "Si", "Si", "Si", "Si", "Si", "Si", "Si", "Si", "Si", "Si", "Si", "Si", "Si", "Si", "Si", "Si", "Si", "Si", "Si", "Si", "Si", "Si", "Si", "Si", "Si", "Si", "Si", "Si", "Si", "Si", "Si", "Si", "Si", "Si", "Si", "Si", "Si", "Si", "Si", "Si", "Si", "Si", "Si", "Si", "Si", "Si", "Si", "Si", "Si", "Si", "Si", "Si", "Si", "Si", "Si", "Si", "Si", "Si", "Si", "Si", "Si", "Si", "Si", "Si", "Si", "Si", "Si", "Si", "Si", "Si", "Si", "Si", "Si", "Si", "Si", "Si", "Si", "Si", "Si", "Si", "Si", "Si", "Si", "Si", "Si", "Si", "Si", "Si", "Si", "Si", "Si", "Ru", "Ru", "Si", "Si", "Si", "Si", "Si", "Si", "Si", "Si", "Si", "Si", "Si", "Hf", "Hf", "Hf", "Hf", "Hf", "Ru", "Hf", "Ru", "Ru", "Ru", "Ru", "Ru", "Ru", "Ru", "Ru", "Ru", "Ru", "Ru", "Hf", "Hf", "Hf", "Hf", "Hf", "Hf", "Ru", "Ru", "Ru", "Ru", "Ru", "Ru", "Hf", "Hf", "Hf", "Hf", "Hf", "Hf", "Ru", "Ru", "Ru", "Ru", "Ru", "Ru", "Hf", "Hf", "Hf", "Hf", "Hf", "Hf"], "cartesian_positions_angstrom": [[-5.429, 3.768, -16.028], [-5.441, 0.352, -16.028], [-0.971, 0.421, -15.914], [-0.952, 3.742, -15.912], [-9.911, 3.71, -15.894], [-7.675, -1.268, -15.97], [-3.198, 5.403, -15.969], [-12.16, -1.254, -15.927], [-9.9, 0.435, -15.873], [-12.161, 2.079, -15.881], [-3.268, 2.069, -15.868], [-7.614, 2.067, -15.855], [-5.432, 2.048, -13.926], [-5.421, -1.254, -13.892], [-9.904, -1.269, -13.827], [-0.964, 2.095, -13.792], [-0.984, 5.42, -13.798], [-9.898, 2.104, -13.668], [-7.628, 3.774, -13.563], [-12.21, -2.91, -13.547], [-3.177, 3.754, -13.539], [-12.146, 0.38, -13.514], [-3.214, 0.374, -13.507], [-7.661, 0.335, -13.476], [-5.736, -1.153, -11.547], [-0.088, 2.148, -11.5], [-1.807, 5.464, -11.496], [-9.627, -1.149, -11.492], [-11.361, 2.137, -11.429], [-3.916, 2.167, -11.368], [-7.802, 2.144, -11.341], [-13.364, 3.259, -10.666], [-3.803, -0.083, -10.63], [-5.841, 3.312, -10.617], [-11.561, -0.079, -10.61], [-1.96, 3.267, -10.585], [-7.679, -0.084, -10.582], [-9.599, 3.354, -10.518], [-13.418, 3.335, -8.282], [-3.812, 0.007, -8.265], [-5.785, 3.343, -8.258], [-11.56, 0.009, -8.252], [-1.934, 3.342, -8.232], [-7.678, 0.006, -8.235], [-9.609, 3.349, -8.184], [-1.889, 1.113, -7.477], [-3.856, 4.448, -7.467], [-0.006, 4.458, -7.464], [-5.746, 1.123, -7.475], [-9.619, 1.114, -7.467], [-11.535, -2.205, -7.45], [-7.683, 4.45, -7.444], [-7.693, 4.442, -5.104], [-3.846, 4.442, -5.104], [-5.77, 1.11, -5.104], [0.0, 4.442, -5.104], [-1.923, 1.11, -5.104], [-9.616, 1.11, -5.104], [-11.539, -2.221, -5.104], [-5.77, -1.11, -4.318], [-1.923, 5.552, -4.318], [-3.846, 2.221, -4.318], [-11.539, 2.221, -4.318], [0.0, 2.221, -4.318], [-7.693, 2.221, -4.318], [-9.616, -1.11, -4.318], [-5.77, -1.11, -1.963], [-1.923, 5.552, -1.963], [-3.846, 2.221, -1.963], [-11.539, 2.221, -1.963], [0.0, 2.221, -1.963], [-7.693, 2.221, -1.963], [-9.616, -1.11, -1.963], [-3.846, 0.0, -1.178], [0.0, 6.662, -1.178], [-1.923, 3.331, -1.178], [-9.616, 3.331, -1.178], [-11.539, 0.0, -1.178], [-5.77, 3.331, -1.178], [-7.693, 0.0, -1.178], [-3.846, 0.0, 1.178], [0.0, 6.662, 1.178], [-1.923, 3.331, 1.178], [-9.616, 3.331, 1.178], [-11.539, 0.0, 1.178], [-5.77, 3.331, 1.178], [-7.693, 0.0, 1.178], [-1.923, 1.11, 1.963], [-11.539, -2.221, 1.963], [0.0, 4.442, 1.963], [-7.693, 4.442, 1.963], [-9.616, 1.11, 1.963], [-3.846, 4.442, 1.963], [-5.77, 1.11, 1.963], [-1.923, 1.11, 4.318], [-11.539, -2.221, 4.318], [0.0, 4.442, 4.318], [-7.693, 4.442, 4.318], [-9.616, 1.11, 4.318], [-3.846, 4.442, 4.318], [-5.77, 1.11, 4.318], [0.0, 2.221, 5.104], [-9.616, -1.11, 5.104], [-11.539, 2.221, 5.104], [-5.77, -1.11, 5.104], [-7.693, 2.221, 5.104], [-1.923, 5.552, 5.104], [-3.846, 2.221, 5.104], [-5.82, -1.108, 7.482], [-11.509, 2.216, 7.47], [-13.433, -1.106, 7.456], [-9.656, -1.078, 7.389], [-1.896, 5.557, 7.491], [-3.909, 2.231, 7.504], [-7.764, 2.226, 7.499], [-9.635, 3.419, 8.275], [-7.758, -0.002, 8.257], [-11.53, 0.009, 8.304], [-5.881, 3.348, 8.334], [-13.41, 3.34, 8.277], [-1.922, 3.304, 8.204], [-3.861, -0.024, 8.221], [-10.882, 0.024, 10.56], [-8.294, 3.63, 10.324], [-8.438, -0.514, 10.512], [-10.516, 4.326, 10.707], [-1.681, 0.722, 10.915], [-3.894, 4.025, 10.944], [-6.097, 0.555, 10.874], [-3.886, -0.253, 10.595], [-1.741, 3.112, 10.574], [-13.044, 0.743, 10.867], [-12.93, 3.213, 10.627], [-6.007, 3.031, 10.743], [-9.527, 1.848, 11.106], [-11.816, -1.258, 12.803], [-7.217, 5.193, 12.739], [-7.29, 1.913, 12.86], [-2.835, 2.047, 12.942], [-11.747, 2.033, 12.84], [-9.436, 0.247, 13.002], [-2.729, 5.38, 12.938], [-9.56, 3.627, 12.952], [-13.992, 3.684, 13.003], [-4.992, 0.253, 13.038], [-5.031, 3.61, 13.04], [-14.06, 0.337, 13.04], [-7.282, 3.604, 15.19], [-11.741, 0.311, 15.183], [-7.256, 0.266, 15.216], [-11.738, 3.644, 15.208], [-2.758, 0.313, 15.234], [-2.801, 3.641, 15.247], [-9.494, -1.389, 15.178], [-13.986, -1.351, 15.223], [-5.043, 5.281, 15.221], [-9.506, 1.943, 15.2], [-5.058, 1.939, 15.236], [-13.964, 1.98, 15.226], [-5.026, 0.293, 17.529], [-9.512, 0.294, 17.523], [-13.986, 0.307, 17.523], [-5.039, 3.624, 17.534], [-9.499, 3.626, 17.53], [-13.978, 3.639, 17.527], [-7.283, 1.954, 17.525], [-11.729, 1.973, 17.522], [-2.777, 5.296, 17.517], [-7.281, 5.287, 17.522], [-11.73, -1.368, 17.516], [-2.78, 1.969, 17.52], [-7.273, 0.3, 19.817], [-11.758, 0.306, 19.827], [-2.781, 3.631, 19.803], [-7.261, 3.63, 19.846], [-11.732, 3.637, 19.822], [-2.774, 0.3, 19.782], [-9.498, 1.965, 19.847], [-13.973, 1.969, 19.806], [-5.043, 5.295, 19.809], [-9.504, -1.361, 19.843], [-13.976, -1.362, 19.804], [-5.046, 1.962, 19.811]]}, "structure_relaxed_in_r2scan": {"lattice_angstrom": [[0.0, 6.662, 0.0], [-13.463, -3.331, 0.0], [2.74, 1.608, 38.02]], "species": ["Hf", "Hf", "Hf", "Hf", "Hf", "Ru", "Ru", "Ru", "Hf", "Ru", "Ru", "Ru", "Si", "Ru", "Ru", "Ru", "Ru", "Ru", "Hf", "Hf", "Hf", "Hf", "Hf", "Hf", "Si", "Si", "Si", "Si", "Si", "Si", "Si", "Si", "Si", "Si", "Si", "Si", "Si", "Si", "Si", "Si", "Si", "Si", "Si", "Si", "Si", "Si", "Si", "Si", "Si", "Si", "Si", "Si", "Si", "Si", "Si", "Si", "Si", "Si", "Si", "Si", "Si", "Si", "Si", "Si", "Si", "Si", "Si", "Si", "Si", "Si", "Si", "Si", "Si", "Si", "Si", "Si", "Si", "Si", "Si", "Si", "Si", "Si", "Si", "Si", "Si", "Si", "Si", "Si", "Si", "Si", "Si", "Si", "Si", "Si", "Si", "Si", "Si", "Si", "Si", "Si", "Si", "Si", "Si", "Si", "Si", "Si", "Si", "Si", "Si", "Si", "Si", "Si", "Si", "Si", "Si", "Si", "Si", "Si", "Si", "Si", "Si", "Si", "Ru", "Ru", "Si", "Si", "Si", "Si", "Si", "Si", "Si", "Si", "Si", "Si", "Si", "Hf", "Hf", "Hf", "Hf", "Hf", "Ru", "Hf", "Ru", "Ru", "Ru", "Ru", "Ru", "Ru", "Ru", "Ru", "Ru", "Ru", "Ru", "Hf", "Hf", "Hf", "Hf", "Hf", "Hf", "Ru", "Ru", "Ru", "Ru", "Ru", "Ru", "Hf", "Hf", "Hf", "Hf", "Hf", "Hf", "Ru", "Ru", "Ru", "Ru", "Ru", "Ru", "Hf", "Hf", "Hf", "Hf", "Hf", "Hf"], "cartesian_positions_angstrom": [[-5.514, 3.724, -16.082], [-5.528, 0.313, -16.008], [-1.057, 0.376, -15.939], [-1.022, 3.697, -15.948], [-10.028, 3.68, -15.953], [-7.772, -1.31, -16.003], [-3.279, 5.356, -15.999], [-12.248, -1.29, -15.975], [-9.992, 0.388, -15.908], [-12.258, 2.04, -15.956], [-3.338, 2.029, -15.896], [-7.713, 2.029, -15.896], [-5.542, 2.102, -13.917], [-5.52, -1.38, -13.92], [-10.006, -1.298, -13.867], [-1.043, 2.052, -13.826], [-1.038, 5.39, -13.851], [-10.026, 2.074, -13.768], [-7.796, 3.744, -13.646], [-12.302, -2.948, -13.591], [-3.216, 3.725, -13.601], [-12.225, 0.358, -13.565], [-3.334, 0.326, -13.522], [-7.722, 0.306, -13.49], [-5.692, -1.16, -11.558], [-0.098, 2.144, -11.519], [-1.749, 5.484, -11.526], [-9.633, -1.161, -11.525], [-11.305, 2.141, -11.475], [-3.846, 2.174, -11.382], [-7.672, 2.177, -11.357], [-13.32, 3.259, -10.649], [-3.765, -0.082, -10.625], [-5.749, 3.322, -10.587], [-11.546, -0.082, -10.627], [-1.929, 3.299, -10.567], [-7.654, -0.079, -10.61], [-9.527, 3.34, -10.525], [-13.394, 3.348, -8.271], [-3.797, 0.014, -8.256], [-5.754, 3.342, -8.237], [-11.554, 0.019, -8.259], [-1.918, 3.358, -8.217], [-7.673, 0.012, -8.247], [-9.586, 3.356, -8.19], [-1.873, 1.121, -7.476], [-3.838, 4.455, -7.455], [0.008, 4.466, -7.457], [-5.74, 1.117, -7.475], [-9.613, 1.115, -7.472], [-11.512, -2.196, -7.448], [-7.665, 4.454, -7.447], [-7.693, 4.442, -5.104], [-3.846, 4.442, -5.104], [-5.77, 1.11, -5.104], [0.0, 4.442, -5.104], [-1.923, 1.11, -5.104], [-9.616, 1.11, -5.104], [-11.539, -2.221, -5.104], [-5.77, -1.11, -4.318], [-1.923, 5.552, -4.318], [-3.846, 2.221, -4.318], [-11.539, 2.221, -4.318], [0.0, 2.221, -4.318], [-7.693, 2.221, -4.318], [-9.616, -1.11, -4.318], [-5.77, -1.11, -1.963], [-1.923, 5.552, -1.963], [-3.846, 2.221, -1.963], [-11.539, 2.221, -1.963], [0.0, 2.221, -1.963], [-7.693, 2.221, -1.963], [-9.616, -1.11, -1.963], [-3.846, 0.0, -1.178], [0.0, 6.662, -1.178], [-1.923, 3.331, -1.178], [-9.616, 3.331, -1.178], [-11.539, 0.0, -1.178], [-5.77, 3.331, -1.178], [-7.693, 0.0, -1.178], [-3.846, 0.0, 1.178], [0.0, 6.662, 1.178], [-1.923, 3.331, 1.178], [-9.616, 3.331, 1.178], [-11.539, 0.0, 1.178], [-5.77, 3.331, 1.178], [-7.693, 0.0, 1.178], [-1.923, 1.11, 1.963], [-11.539, -2.221, 1.963], [0.0, 4.442, 1.963], [-7.693, 4.442, 1.963], [-9.616, 1.11, 1.963], [-3.846, 4.442, 1.963], [-5.77, 1.11, 1.963], [-1.923, 1.11, 4.318], [-11.539, -2.221, 4.318], [0.0, 4.442, 4.318], [-7.693, 4.442, 4.318], [-9.616, 1.11, 4.318], [-3.846, 4.442, 4.318], [-5.77, 1.11, 4.318], [0.0, 2.221, 5.104], [-9.616, -1.11, 5.104], [-11.539, 2.221, 5.104], [-5.77, -1.11, 5.104], [-7.693, 2.221, 5.104], [-1.923, 5.552, 5.104], [-3.846, 2.221, 5.104], [-5.821, -1.09, 7.491], [-11.453, 2.228, 7.476], [-13.394, -1.082, 7.457], [-9.649, -1.07, 7.384], [-1.879, 5.562, 7.491], [-3.893, 2.237, 7.51], [-7.756, 2.245, 7.481], [-9.598, 3.452, 8.306], [-7.769, 0.026, 8.256], [-11.494, 0.015, 8.326], [-5.882, 3.354, 8.314], [-13.368, 3.345, 8.225], [-1.894, 3.3, 8.209], [-3.847, -0.022, 8.226], [-10.925, 0.026, 10.636], [-8.297, 3.679, 10.394], [-8.416, -0.486, 10.512], [-10.577, 4.286, 10.726], [-1.712, 0.684, 10.911], [-3.916, 3.999, 10.921], [-6.138, 0.565, 10.84], [-3.92, -0.27, 10.585], [-1.759, 3.098, 10.59], [-13.06, 0.813, 10.823], [-12.936, 3.232, 10.58], [-6.042, 2.988, 10.701], [-9.522, 1.854, 11.123], [-11.831, -1.235, 12.825], [-7.219, 5.208, 12.741], [-7.312, 1.937, 12.858], [-2.857, 2.047, 12.95], [-11.744, 2.063, 12.838], [-9.417, 0.188, 12.99], [-2.734, 5.388, 12.912], [-9.592, 3.674, 12.975], [-14.004, 3.698, 13.005], [-4.996, 0.261, 13.034], [-5.038, 3.612, 13.034], [-14.066, 0.348, 13.002], [-7.288, 3.614, 15.193], [-11.757, 0.331, 15.185], [-7.263, 0.284, 15.222], [-11.752, 3.654, 15.213], [-2.768, 0.323, 15.231], [-2.796, 3.65, 15.238], [-9.505, -1.372, 15.172], [-14.0, -1.332, 15.198], [-5.042, 5.298, 15.188], [-9.509, 1.96, 15.16], [-5.072, 1.953, 15.213], [-13.972, 1.998, 15.2], [-5.029, 0.303, 17.505], [-9.523, 0.303, 17.497], [-13.994, 0.317, 17.496], [-5.038, 3.634, 17.504], [-9.509, 3.638, 17.502], [-13.994, 3.649, 17.502], [-7.292, 1.964, 17.481], [-11.732, 1.985, 17.476], [-2.782, 5.304, 17.478], [-7.281, 5.297, 17.471], [-11.75, -1.358, 17.475], [-2.791, 1.98, 17.482], [-7.279, 0.305, 19.757], [-11.77, 0.312, 19.772], [-2.784, 3.631, 19.749], [-7.266, 3.637, 19.78], [-11.748, 3.643, 19.761], [-2.781, 0.311, 19.729], [-9.502, 1.974, 19.797], [-13.973, 1.98, 19.753], [-5.053, 5.305, 19.756], [-9.521, -1.354, 19.784], [-13.989, -1.361, 19.767], [-5.05, 1.965, 19.769]]}}, {"contact_face": "(111)", "contact_strains_percent": [-2.8, -2.8], "area_angstrom2": 51.3, "formula": "Hf18Ru21Si58", "electron_barrier_eV": 0.69, "hole_barrier_eV": 0.43, "interface_energy_J_per_m2": 0.74, "rough_electron_barriers_at_the_semiconductors_upper_and_lower_faces_from_the_field_in_its_middle_eV": [0.35, 1.03], "k_mesh": [4, 4, 1], "largest_force_eV_per_angstrom": 0.069, "relaxation_settled": true, "thickest_mixed_layer_angstrom": 0.0, "contact_atoms": 39, "contact_atoms_over_3.6_angstrom_from_the_semiconductors": 21, "structure_from_the_learned_potential": {"lattice_angstrom": [[7.693, 0.0, 0.0], [-3.846, 6.662, 0.0], [-0.989, 4.011, 34.689]], "species": ["Hf", "Hf", "Hf", "Ru", "Ru", "Ru", "Hf", "Hf", "Hf", "Ru", "Ru", "Ru", "Si", "Si", "Si", "Si", "Si", "Si", "Si", "Si", "Si", "Si", "Si", "Si", "Si", "Si", "Si", "Si", "Si", "Si", "Si", "Si", "Si", "Si", "Si", "Si", "Si", "Si", "Si", "Si", "Si", "Si", "Si", "Si", "Si", "Si", "Si", "Si", "Si", "Si", "Si", "Si", "Si", "Si", "Si", "Si", "Si", "Si", "Si", "Si", "Si", "Si", "Si", "Si", "Si", "Si", "Si", "Si", "Si", "Si", "Ru", "Ru", "Ru", "Hf", "Hf", "Hf", "Ru", "Ru", "Ru", "Hf", "Hf", "Hf", "Ru", "Ru", "Ru", "Hf", "Hf", "Hf", "Ru", "Ru", "Ru", "Hf", "Hf", "Hf", "Ru", "Ru", "Ru"], "cartesian_positions_angstrom": [[3.144, 3.303, -13.61], [-0.683, 5.539, -13.603], [-0.682, 1.076, -13.606], [-1.975, 3.306, -12.638], [1.873, 5.525, -12.677], [1.876, 1.09, -12.671], [4.454, 1.103, -11.57], [0.567, 3.303, -11.573], [-3.242, 5.515, -11.58], [-0.642, 5.619, -10.812], [3.06, 3.301, -10.818], [-0.629, 0.998, -10.808], [-1.996, 3.323, -10.241], [1.876, 5.522, -10.269], [1.878, 1.089, -10.242], [-0.083, 0.148, -8.441], [3.875, 4.581, -7.461], [-0.087, 6.505, -8.448], [2.109, 3.344, -8.442], [-1.916, 3.326, -7.972], [1.931, 1.117, -7.491], [5.646, 1.053, -7.468], [0.115, 4.358, -7.464], [1.923, 1.11, -5.104], [0.0, 4.442, -5.104], [5.77, 1.11, -5.104], [3.846, 4.442, -5.104], [3.846, 2.221, -4.318], [1.923, 5.552, -4.318], [0.0, 2.221, -4.318], [-1.923, 5.552, -4.318], [3.846, 2.221, -1.963], [1.923, 5.552, -1.963], [0.0, 2.221, -1.963], [-1.923, 5.552, -1.963], [-1.923, 3.331, -1.178], [-3.846, 6.662, -1.178], [1.923, 3.331, -1.178], [0.0, 6.662, -1.178], [-1.923, 3.331, 1.178], [-3.846, 6.662, 1.178], [1.923, 3.331, 1.178], [0.0, 6.662, 1.178], [0.0, 4.442, 1.963], [1.923, 1.11, 1.963], [3.846, 4.442, 1.963], [5.77, 1.11, 1.963], [0.0, 4.442, 4.318], [1.923, 1.11, 4.318], [3.846, 4.442, 4.318], [5.77, 1.11, 4.318], [1.923, 5.552, 5.104], [3.846, 2.221, 5.104], [-1.923, 5.552, 5.104], [0.0, 2.221, 5.104], [1.96, 5.563, 7.38], [-0.026, 2.251, 7.488], [3.826, 2.218, 7.502], [-1.894, 5.536, 7.511], [0.016, 0.013, 8.205], [1.902, 3.382, 8.235], [0.064, 6.637, 8.237], [5.729, 3.318, 8.331], [3.247, 6.499, 10.443], [1.744, 4.053, 10.484], [0.741, 6.238, 10.464], [5.563, 3.179, 10.697], [3.784, 4.657, 11.727], [-0.219, 2.957, 11.926], [3.202, 0.785, 11.941], [5.855, 0.98, 12.09], [-1.588, 5.081, 12.544], [2.122, 2.892, 12.551], [0.722, 0.574, 13.135], [0.964, 5.23, 13.217], [4.74, 2.861, 13.407], [3.453, 5.056, 14.294], [-0.383, 2.884, 14.319], [3.421, 0.675, 14.33], [-1.67, 5.116, 15.26], [2.134, 2.871, 15.298], [6.031, 0.641, 15.288], [0.886, 5.106, 16.215], [0.872, 0.649, 16.219], [4.74, 2.858, 16.249], [-0.4, 2.877, 17.224], [3.454, 5.091, 17.211], [3.445, 0.65, 17.226], [6.015, 0.648, 18.175], [2.164, 2.873, 18.178], [-1.68, 5.096, 18.178], [0.886, 5.094, 19.14], [0.884, 0.652, 19.147], [4.731, 2.874, 19.14], [-0.396, 2.87, 20.124], [3.452, 5.099, 20.123], [3.443, 0.654, 20.123]]}, "structure_relaxed_in_r2scan": {"lattice_angstrom": [[7.693, 0.0, 0.0], [-3.846, 6.662, 0.0], [-1.109, 3.953, 34.756]], "species": ["Hf", "Hf", "Hf", "Ru", "Ru", "Ru", "Hf", "Hf", "Hf", "Ru", "Ru", "Ru", "Si", "Si", "Si", "Si", "Si", "Si", "Si", "Si", "Si", "Si", "Si", "Si", "Si", "Si", "Si", "Si", "Si", "Si", "Si", "Si", "Si", "Si", "Si", "Si", "Si", "Si", "Si", "Si", "Si", "Si", "Si", "Si", "Si", "Si", "Si", "Si", "Si", "Si", "Si", "Si", "Si", "Si", "Si", "Si", "Si", "Si", "Si", "Si", "Si", "Si", "Si", "Si", "Si", "Si", "Si", "Si", "Si", "Si", "Ru", "Ru", "Ru", "Hf", "Hf", "Hf", "Ru", "Ru", "Ru", "Hf", "Hf", "Hf", "Ru", "Ru", "Ru", "Hf", "Hf", "Hf", "Ru", "Ru", "Ru", "Hf", "Hf", "Hf", "Ru", "Ru", "Ru"], "cartesian_positions_angstrom": [[3.183, 3.336, -13.638], [-0.653, 5.563, -13.633], [-0.65, 1.113, -13.635], [-1.937, 3.338, -12.72], [1.912, 5.556, -12.762], [1.908, 1.118, -12.751], [4.488, 1.152, -11.585], [0.585, 3.338, -11.569], [-3.191, 5.528, -11.574], [-0.588, 5.685, -10.841], [3.074, 3.336, -10.852], [-0.587, 1.014, -10.849], [-1.96, 3.322, -10.239], [1.91, 5.567, -10.362], [1.912, 1.118, -10.323], [-0.078, 0.195, -8.425], [3.879, 4.599, -7.468], [-0.109, 6.464, -8.42], [2.152, 3.315, -8.429], [-1.924, 3.311, -7.962], [1.937, 1.116, -7.479], [5.627, 1.039, -7.462], [0.119, 4.318, -7.462], [1.923, 1.11, -5.104], [0.0, 4.442, -5.104], [5.77, 1.11, -5.104], [3.846, 4.442, -5.104], [3.846, 2.221, -4.318], [1.923, 5.552, -4.318], [0.0, 2.221, -4.318], [-1.923, 5.552, -4.318], [3.846, 2.221, -1.963], [1.923, 5.552, -1.963], [0.0, 2.221, -1.963], [-1.923, 5.552, -1.963], [-1.923, 3.331, -1.178], [-3.846, 6.662, -1.178], [1.923, 3.331, -1.178], [0.0, 6.662, -1.178], [-1.923, 3.331, 1.178], [-3.846, 6.662, 1.178], [1.923, 3.331, 1.178], [0.0, 6.662, 1.178], [0.0, 4.442, 1.963], [1.923, 1.11, 1.963], [3.846, 4.442, 1.963], [5.77, 1.11, 1.963], [0.0, 4.442, 4.318], [1.923, 1.11, 4.318], [3.846, 4.442, 4.318], [5.77, 1.11, 4.318], [1.923, 5.552, 5.104], [3.846, 2.221, 5.104], [-1.923, 5.552, 5.104], [0.0, 2.221, 5.104], [1.949, 5.568, 7.38], [-0.022, 2.259, 7.497], [3.837, 2.24, 7.504], [-1.875, 5.539, 7.5], [0.025, 0.002, 8.179], [1.902, 3.392, 8.266], [0.065, 6.661, 8.252], [5.738, 3.341, 8.364], [3.204, 6.431, 10.384], [1.756, 4.122, 10.51], [0.753, 6.305, 10.478], [5.59, 3.201, 10.738], [3.761, 4.698, 11.835], [-0.206, 3.009, 11.986], [3.183, 0.751, 12.012], [5.96, 1.058, 11.979], [-1.643, 5.065, 12.627], [2.12, 2.907, 12.578], [0.664, 0.572, 13.173], [0.904, 5.266, 13.267], [4.696, 2.771, 13.453], [3.383, 5.062, 14.398], [-0.439, 2.873, 14.42], [3.332, 0.649, 14.455], [-1.757, 5.094, 15.329], [2.064, 2.866, 15.348], [5.963, 0.618, 15.33], [0.81, 5.09, 16.288], [0.798, 0.635, 16.311], [4.659, 2.847, 16.317], [-0.481, 2.857, 17.266], [3.372, 5.075, 17.268], [3.366, 0.634, 17.277], [5.93, 0.631, 18.228], [2.086, 2.856, 18.229], [-1.761, 5.071, 18.231], [0.803, 5.073, 19.191], [0.801, 0.634, 19.19], [4.651, 2.852, 19.194], [-0.479, 2.846, 20.157], [3.368, 5.073, 20.156], [3.36, 0.628, 20.161]]}}, {"contact_face": "(100)", "contact_strains_percent": [4.2, 3.1], "area_angstrom2": 89.7, "formula": "Hf32Ru40Si102", "electron_barrier_eV": 0.7, "hole_barrier_eV": 0.41, "interface_energy_J_per_m2": 0.96, "k_mesh": [4, 2, 1], "largest_force_eV_per_angstrom": 0.036, "relaxation_settled": true, "thickest_mixed_layer_angstrom": 0.0, "contact_atoms": 72, "contact_atoms_over_3.6_angstrom_from_the_semiconductors": 40, "structure_from_the_learned_potential": {"lattice_angstrom": [[0.0, 6.662, 0.0], [-13.463, -3.331, 0.0], [0.926, 3.31, 36.449]], "species": ["Ru", "Ru", "Ru", "Ru", "Ru", "Ru", "Ru", "Ru", "Hf", "Hf", "Hf", "Hf", "Hf", "Hf", "Hf", "Hf", "Ru", "Ru", "Ru", "Ru", "Ru", "Ru", "Ru", "Ru", "Si", "Si", "Si", "Si", "Si", "Si", "Si", "Si", "Si", "Si", "Si", "Si", "Si", "Si", "Si", "Si", "Si", "Si", "Si", "Si", "Si", "Si", "Si", "Si", "Si", "Si", "Si", "Si", "Si", "Si", "Si", "Si", "Si", "Si", "Si", "Si", "Si", "Si", "Si", "Si", "Si", "Si", "Si", "Si", "Si", "Si", "Si", "Si", "Si", "Si", "Si", "Si", "Si", "Si", "Si", "Si", "Si", "Si", "Si", "Si", "Si", "Si", "Si", "Si", "Si", "Si", "Si", "Si", "Si", "Si", "Si", "Si", "Si", "Si", "Si", "Si", "Si", "Si", "Si", "Si", "Si", "Si", "Si", "Si", "Si", "Si", "Si", "Si", "Si", "Si", "Si", "Si", "Si", "Si", "Si", "Si", "Si", "Si", "Si", "Si", "Si", "Si", "Ru", "Ru", "Ru", "Ru", "Ru", "Ru", "Ru", "Ru", "Hf", "Hf", "Hf", "Hf", "Hf", "Hf", "Hf", "Hf", "Ru", "Ru", "Ru", "Ru", "Ru", "Ru", "Ru", "Ru", "Hf", "Hf", "Hf", "Hf", "Hf", "Hf", "Hf", "Hf", "Ru", "Ru", "Ru", "Ru", "Ru", "Ru", "Ru", "Ru", "Hf", "Hf", "Hf", "Hf", "Hf", "Hf", "Hf", "Hf"], "cartesian_positions_angstrom": [[-2.659, 1.678, -15.116], [-2.661, 4.997, -15.114], [-12.794, 1.663, -15.126], [-12.793, -1.651, -15.122], [-6.035, 1.681, -14.933], [-6.036, 4.995, -14.929], [-9.383, 1.677, -14.917], [-9.383, -1.662, -14.912], [-4.231, 0.007, -13.522], [-11.18, 0.006, -13.511], [-11.174, 3.336, -13.552], [-1.033, 3.338, -13.539], [-0.992, 0.006, -13.529], [-4.27, 3.34, -13.332], [-7.703, 0.014, -13.202], [-7.704, 3.34, -13.126], [-5.652, 1.586, -11.886], [-5.653, 5.108, -11.874], [-2.459, 1.557, -11.897], [-12.906, 1.579, -11.889], [-2.454, 5.123, -11.887], [-12.911, -1.562, -11.87], [-9.906, 1.69, -11.8], [-9.911, -1.674, -11.787], [-7.727, 1.335, -10.732], [-7.736, -1.32, -10.752], [-11.546, 3.339, -10.792], [-1.136, 3.333, -10.737], [-4.081, 0.017, -10.709], [-0.854, 0.0, -10.679], [-11.39, 0.01, -10.646], [-6.153, 3.337, -10.36], [-9.033, 3.327, -10.216], [-7.702, 0.05, -8.429], [-1.832, 3.322, -8.381], [-0.086, 6.644, -8.354], [-3.86, 0.011, -8.309], [-11.53, 0.014, -8.27], [-5.773, 3.333, -8.081], [-9.6, 3.338, -8.002], [-3.777, 4.447, -7.516], [-11.608, -2.213, -7.502], [-5.78, 1.071, -7.464], [-1.946, 1.133, -7.48], [-13.452, 1.124, -7.472], [-9.604, 1.066, -7.444], [-7.674, 4.524, -7.402], [-7.693, 4.442, -5.104], [-3.846, 4.442, -5.104], [-5.77, 1.11, -5.104], [0.0, 4.442, -5.104], [-1.923, 1.11, -5.104], [-9.616, 1.11, -5.104], [-11.539, -2.221, -5.104], [-5.77, -1.11, -4.318], [-1.923, 5.552, -4.318], [-3.846, 2.221, -4.318], [-11.539, 2.221, -4.318], [0.0, 2.221, -4.318], [-7.693, 2.221, -4.318], [-9.616, -1.11, -4.318], [-5.77, -1.11, -1.963], [-1.923, 5.552, -1.963], [-3.846, 2.221, -1.963], [-11.539, 2.221, -1.963], [0.0, 2.221, -1.963], [-7.693, 2.221, -1.963], [-9.616, -1.11, -1.963], [-3.846, 0.0, -1.178], [0.0, 6.662, -1.178], [-1.923, 3.331, -1.178], [-9.616, 3.331, -1.178], [-11.539, 0.0, -1.178], [-5.77, 3.331, -1.178], [-7.693, 0.0, -1.178], [-3.846, 0.0, 1.178], [0.0, 6.662, 1.178], [-1.923, 3.331, 1.178], [-9.616, 3.331, 1.178], [-11.539, 0.0, 1.178], [-5.77, 3.331, 1.178], [-7.693, 0.0, 1.178], [-1.923, 1.11, 1.963], [-11.539, -2.221, 1.963], [0.0, 4.442, 1.963], [-7.693, 4.442, 1.963], [-9.616, 1.11, 1.963], [-3.846, 4.442, 1.963], [-5.77, 1.11, 1.963], [-1.923, 1.11, 4.318], [-11.539, -2.221, 4.318], [0.0, 4.442, 4.318], [-7.693, 4.442, 4.318], [-9.616, 1.11, 4.318], [-3.846, 4.442, 4.318], [-5.77, 1.11, 4.318], [0.0, 2.221, 5.104], [-9.616, -1.11, 5.104], [-11.539, 2.221, 5.104], [-5.77, -1.11, 5.104], [-7.693, 2.221, 5.104], [-1.923, 5.552, 5.104], [-3.846, 2.221, 5.104], [-13.451, -1.193, 7.398], [-1.918, 5.598, 7.446], [-5.765, -1.127, 7.472], [-11.562, 2.258, 7.466], [-7.726, 2.194, 7.48], [-3.922, 2.212, 7.501], [-9.555, -1.118, 7.516], [-1.914, 3.324, 7.994], [-11.552, -0.004, 8.081], [-3.847, -0.014, 8.27], [-9.641, 3.318, 8.309], [-5.867, 3.346, 8.354], [-7.61, 0.004, 8.377], [-0.018, 6.616, 8.436], [-1.38, 3.326, 10.214], [-11.923, -0.009, 10.36], [-3.715, -0.014, 10.648], [-6.638, 3.329, 10.678], [-6.928, -0.01, 10.74], [-3.875, 3.319, 10.793], [-9.875, 3.312, 10.711], [-0.064, 1.313, 10.745], [-0.054, 5.303, 10.74], [-2.237, 1.662, 11.792], [-2.231, 4.969, 11.804], [-5.24, 1.556, 11.876], [-8.242, -1.8, 11.891], [-5.23, 5.08, 11.891], [-8.25, 1.765, 11.901], [-11.447, -1.783, 11.875], [-11.441, 1.74, 11.888], [-0.029, 3.315, 13.126], [-0.032, 6.642, 13.204], [-10.059, -0.022, 13.335], [-6.781, 3.313, 13.531], [-6.82, -0.017, 13.544], [-3.508, -0.015, 13.521], [-3.5, 3.317, 13.55], [-10.021, 3.312, 13.525], [-1.716, 1.653, 14.916], [-1.715, 4.976, 14.919], [-11.832, -1.676, 14.93], [-11.831, 1.638, 14.934], [-5.126, 1.64, 15.126], [-5.126, 4.989, 15.128], [-8.455, -1.677, 15.117], [-8.456, 1.641, 15.119], [-3.408, 3.315, 16.656], [-6.789, 3.315, 16.743], [-10.166, 3.312, 16.65], [-0.048, 6.644, 16.472], [-3.414, -0.017, 16.667], [-6.794, -0.015, 16.75], [-10.171, -0.018, 16.584], [-0.048, 3.314, 16.453], [-1.736, 1.65, 18.15], [-5.109, 1.649, 18.302], [-8.469, 1.65, 18.302], [-11.84, 1.648, 18.151], [-1.736, 4.979, 18.151], [-5.109, 4.981, 18.301], [-8.469, -1.682, 18.301], [-11.84, -1.681, 18.149], [-3.439, 3.317, 19.804], [-6.784, 3.317, 19.98], [-10.148, 3.316, 19.804], [-0.066, 6.647, 19.708], [-3.446, -0.015, 19.865], [-6.785, -0.014, 20.0], [-10.147, -0.016, 19.778], [-0.063, 3.316, 19.705]]}, "structure_relaxed_in_r2scan": {"lattice_angstrom": [[0.0, 6.662, 0.0], [-13.463, -3.331, 0.0], [0.974, 3.331, 36.344]], "species": ["Ru", "Ru", "Ru", "Ru", "Ru", "Ru", "Ru", "Ru", "Hf", "Hf", "Hf", "Hf", "Hf", "Hf", "Hf", "Hf", "Ru", "Ru", "Ru", "Ru", "Ru", "Ru", "Ru", "Ru", "Si", "Si", "Si", "Si", "Si", "Si", "Si", "Si", "Si", "Si", "Si", "Si", "Si", "Si", "Si", "Si", "Si", "Si", "Si", "Si", "Si", "Si", "Si", "Si", "Si", "Si", "Si", "Si", "Si", "Si", "Si", "Si", "Si", "Si", "Si", "Si", "Si", "Si", "Si", "Si", "Si", "Si", "Si", "Si", "Si", "Si", "Si", "Si", "Si", "Si", "Si", "Si", "Si", "Si", "Si", "Si", "Si", "Si", "Si", "Si", "Si", "Si", "Si", "Si", "Si", "Si", "Si", "Si", "Si", "Si", "Si", "Si", "Si", "Si", "Si", "Si", "Si", "Si", "Si", "Si", "Si", "Si", "Si", "Si", "Si", "Si", "Si", "Si", "Si", "Si", "Si", "Si", "Si", "Si", "Si", "Si", "Si", "Si", "Si", "Si", "Si", "Si", "Ru", "Ru", "Ru", "Ru", "Ru", "Ru", "Ru", "Ru", "Hf", "Hf", "Hf", "Hf", "Hf", "Hf", "Hf", "Hf", "Ru", "Ru", "Ru", "Ru", "Ru", "Ru", "Ru", "Ru", "Hf", "Hf", "Hf", "Hf", "Hf", "Hf", "Hf", "Hf", "Ru", "Ru", "Ru", "Ru", "Ru", "Ru", "Ru", "Ru", "Hf", "Hf", "Hf", "Hf", "Hf", "Hf", "Hf", "Hf"], "cartesian_positions_angstrom": [[-2.694, 1.677, -15.097], [-2.696, 4.985, -15.094], [-12.846, 1.653, -15.126], [-12.846, -1.656, -15.124], [-6.08, 1.671, -14.898], [-6.078, 4.992, -14.896], [-9.463, 1.66, -14.922], [-9.463, -1.662, -14.92], [-4.237, 0.0, -13.506], [-11.226, -0.007, -13.491], [-11.221, 3.329, -13.566], [-1.088, 3.328, -13.532], [-1.033, -0.003, -13.529], [-4.31, 3.336, -13.224], [-7.786, 0.007, -13.21], [-7.741, 3.327, -13.056], [-5.707, 1.478, -11.874], [-5.702, 5.198, -11.859], [-2.489, 1.525, -11.893], [-12.991, 1.57, -11.912], [-2.489, 5.138, -11.878], [-12.993, -1.582, -11.898], [-10.004, 1.708, -11.752], [-10.014, -1.717, -11.734], [-7.78, 1.329, -10.718], [-7.792, -1.347, -10.747], [-11.656, 3.319, -10.829], [-1.164, 3.329, -10.696], [-4.102, 0.024, -10.635], [-0.916, -0.008, -10.621], [-11.533, 0.006, -10.638], [-5.942, 3.331, -10.442], [-9.144, 3.314, -10.196], [-7.707, 0.043, -8.449], [-1.844, 3.329, -8.371], [-0.114, 6.645, -8.348], [-3.86, 0.018, -8.294], [-11.538, 0.015, -8.282], [-5.768, 3.332, -8.136], [-9.579, 3.33, -7.966], [-3.784, 4.451, -7.51], [-11.61, -2.219, -7.505], [-5.791, 1.073, -7.47], [-1.95, 1.142, -7.463], [-13.46, 1.122, -7.47], [-9.601, 1.05, -7.446], [-7.657, 4.516, -7.401], [-7.693, 4.442, -5.104], [-3.846, 4.442, -5.104], [-5.77, 1.11, -5.104], [0.0, 4.442, -5.104], [-1.923, 1.11, -5.104], [-9.616, 1.11, -5.104], [-11.539, -2.221, -5.104], [-5.77, -1.11, -4.318], [-1.923, 5.552, -4.318], [-3.846, 2.221, -4.318], [-11.539, 2.221, -4.318], [0.0, 2.221, -4.318], [-7.693, 2.221, -4.318], [-9.616, -1.11, -4.318], [-5.77, -1.11, -1.963], [-1.923, 5.552, -1.963], [-3.846, 2.221, -1.963], [-11.539, 2.221, -1.963], [0.0, 2.221, -1.963], [-7.693, 2.221, -1.963], [-9.616, -1.11, -1.963], [-3.846, 0.0, -1.178], [0.0, 6.662, -1.178], [-1.923, 3.331, -1.178], [-9.616, 3.331, -1.178], [-11.539, 0.0, -1.178], [-5.77, 3.331, -1.178], [-7.693, 0.0, -1.178], [-3.846, 0.0, 1.178], [0.0, 6.662, 1.178], [-1.923, 3.331, 1.178], [-9.616, 3.331, 1.178], [-11.539, 0.0, 1.178], [-5.77, 3.331, 1.178], [-7.693, 0.0, 1.178], [-1.923, 1.11, 1.963], [-11.539, -2.221, 1.963], [0.0, 4.442, 1.963], [-7.693, 4.442, 1.963], [-9.616, 1.11, 1.963], [-3.846, 4.442, 1.963], [-5.77, 1.11, 1.963], [-1.923, 1.11, 4.318], [-11.539, -2.221, 4.318], [0.0, 4.442, 4.318], [-7.693, 4.442, 4.318], [-9.616, 1.11, 4.318], [-3.846, 4.442, 4.318], [-5.77, 1.11, 4.318], [0.0, 2.221, 5.104], [-9.616, -1.11, 5.104], [-11.539, 2.221, 5.104], [-5.77, -1.11, 5.104], [-7.693, 2.221, 5.104], [-1.923, 5.552, 5.104], [-3.846, 2.221, 5.104], [-13.424, -1.186, 7.4], [-1.904, 5.609, 7.445], [-5.763, -1.122, 7.47], [-11.558, 2.256, 7.468], [-7.716, 2.19, 7.464], [-3.914, 2.214, 7.504], [-9.546, -1.122, 7.508], [-1.885, 3.328, 7.961], [-11.531, -0.004, 8.122], [-3.84, -0.019, 8.282], [-9.628, 3.312, 8.294], [-5.877, 3.348, 8.347], [-7.609, 0.003, 8.37], [-0.01, 6.617, 8.445], [-1.455, 3.353, 10.189], [-11.685, 0.006, 10.424], [-3.838, -0.003, 10.639], [-6.68, 3.339, 10.62], [-6.932, 0.01, 10.698], [-3.958, 3.348, 10.824], [-9.867, 3.31, 10.637], [-0.094, 1.356, 10.752], [-0.083, 5.343, 10.712], [-2.314, 1.715, 11.732], [-2.303, 4.965, 11.75], [-5.293, 1.585, 11.899], [-8.251, -1.802, 11.88], [-5.289, 5.094, 11.912], [-8.253, 1.811, 11.897], [-11.462, -1.844, 11.854], [-11.471, 1.842, 11.871], [-0.04, 3.341, 13.068], [-0.083, 6.66, 13.21], [-10.059, -0.002, 13.237], [-6.795, 3.337, 13.526], [-6.845, 0.005, 13.537], [-3.523, 0.01, 13.501], [-3.519, 3.338, 13.555], [-10.004, 3.334, 13.507], [-1.755, 1.667, 14.92], [-1.755, 5.003, 14.922], [-11.839, -1.657, 14.894], [-11.838, 1.661, 14.899], [-5.142, 1.658, 15.125], [-5.142, 5.011, 15.125], [-8.457, -1.654, 15.096], [-8.456, 1.656, 15.098], [-3.423, 3.332, 16.635], [-6.794, 3.331, 16.714], [-10.178, 3.33, 16.598], [-0.064, 6.664, 16.432], [-3.431, 0.0, 16.652], [-6.804, 0.0, 16.73], [-10.191, 0.0, 16.498], [-0.062, 3.333, 16.386], [-1.746, 1.668, 18.111], [-5.12, 1.662, 18.262], [-8.477, 1.667, 18.234], [-11.851, 1.662, 18.083], [-1.746, 4.996, 18.111], [-5.119, 5.0, 18.262], [-8.477, -1.666, 18.233], [-11.851, -1.663, 18.082], [-3.449, 3.333, 19.755], [-6.794, 3.331, 19.914], [-10.156, 3.33, 19.728], [-0.071, 6.662, 19.632], [-3.458, 0.0, 19.845], [-6.793, 0.0, 19.963], [-10.158, -0.001, 19.677], [-0.065, 3.332, 19.617]]}}], "notes_on_the_results": {"notes": ["at hole barriers under 0.25 eV the Fermi level is inside r²SCAN's own valence band, whose holes may hold the barrier up", "the search could add or remove atoms at the chemical potentials given, as if from a reservoir, and the interface energy includes what that gained; had the two crystals been their only source, with pure elements left over, the same cells would give 1.26 J/m², or less if those elements reacted in turn"]}, "run_times": ["structure search with the learned potential PET-MAD, 7 runs (97 to 183 atoms): 391 to 1,014 s each on 16 vCPUs (AMD EPYC, Intel Xeon).", "r²SCAN relaxation in our DFT code, 4 runs (97 to 183 atoms): 82 to 603 s each on 16 vCPUs (AMD EPYC, Intel Xeon).", "r²SCAN single point in our DFT code (136 atoms): 629 s on 16 vCPUs (AMD EPYC).", "r²SCAN single point in our DFT code, 3 runs (97 to 183 atoms): 116 to 172 s each on 16 vCPUs (AMD EPYC, Intel Xeon)."]}